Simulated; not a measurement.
{"formula": "ThB12", "space_group": "Fm-3m", "property": "Bader charges", "method": {"name": "r²SCAN, with Bader's analysis of the density", "program": "our DFT code", "known_error": "In our tests on over 100 crystals, our DFT code's and VASP's mean charges of an element differed by 0.01 e in the median, and by about 0.3 e at most, in perchlorates, where our DFT code's match a calculation with all the electrons."}, "notes": ["A Bader charge is not an oxidation state: in a salt it's usually smaller, and in an alloy it also counts how the atoms share the space.", "Our own script averages the atoms' charges, and gives any maximum of the density on a bond between two like atoms of a non-metal or metalloid to those atoms.", "Electrons between the atoms, as in an electride, count as an atom's unless the density has a maximum there.", "The values leave out spin–orbit coupling."], "structure": {"cell": {"a": 7.599}, "sites": [["Th", "4a", 0, 0, 0], ["B", "48i", 0.5, 0.1687, 0.1687]], "relaxed_in": "r²SCAN", "starting_structure": "a calculated one from the Materials Project"}, "values": {"mean_charges_e": {"Th": 2.06, "B": -0.17}, "mean_basin_volumes_Å3": {"Th": 16.9, "B": 7.7}}, "ground_state": {"method": "r²SCAN", "program": "our DFT code", "energy_above_hull_meV_per_atom": 27, "magnetic_order": "none"}, "run_times": {"this_property": ["Our DFT code, r²SCAN single point with Bader charges (13 atoms, 9×9×9 k-mesh): 12 s on 4 vCPUs (AMD EPYC)."]}}